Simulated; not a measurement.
{"formula": "Ba2Ni2ClF7", "space_group": "P2_1/m", "property": "orbital make-up of the electronic states", "method": {"name": "r²SCAN+U (U = 2.4 eV on Ni), with Löwdin's projections of the states", "program": "our DFT code", "known_error": "In our tests on eleven compounds of Cr to Ni, VASP's U, which acts on other orbitals than our DFT code's, gave the d states 1 to 9 points more of the valence edge, in one made the lowest empty state another band's, and moved the d states' centre up by up to 0.4 eV and the anion's p down by up to 0.6 in the five where those were compared, while another choice of orbitals often changes a share by 10 to 60% of itself."}, "notes": ["Our DFT code projects the states on free atoms' orbitals, made orthogonal by Löwdin's method, and our own script averages over energy, so counts and shares are approximate.", "A shell's centre is the mean energy of the middle 80% of its filled states, over all its element's atoms, and its marks are the means around their 10% and 90% points. Its count includes its share of the bonds, so a formally empty shell has one too.", "What a shell has below the lowest energy that is counted, as in the 2s bands of N, O and F, is left out, so its count can be short.", "Energies are from the valence-band top, and states are counted down to −12 eV, or −17 for Ba 5p. A shell may have gaps between its marks, so its centre is a mean and needn't be a level. Weight in a distant band can pull a mark far out, and the centre too.", "The U lowers the filled states of the shell that it acts on and raises the empty ones, so these figures depend on its size.", "The shares of the highest filled and the lowest empty state are means over any states that are degenerate with them. Those within 0.3 eV can differ, since a flatter band nearby can outweigh that state.", "The rest of the states lies in shells that aren't named, such as most elements' outer s, or in no orbital, as between the atoms. Most metals' empty p shells aren't projected on, so their neighbours' counts and shares take in part of that weight.", "The empty d shell of Ba is projected on for the shares, and not for the counts.", "The d shell of Ba is wide enough to take in part of the neighbours' states, so its weight in the filled states can be too high.", "These states are calculated without spin–orbit coupling, which would split Ba 5p.", "The remaining notes are on the crystal's structure and ground state.", "In our tests on five chlorides and bromides, the gap in r²SCAN with a U was up to 1.5 eV too narrow. We have tested no fluoride, whose gap may be several eV too narrow.", "r²SCAN+U can choose the wrong magnetic order, or give one to a crystal that really has none."], "structure": {"cell": {"a": 7.619, "b": 5.788, "c": 8.814, "beta": 106.7}, "sites": [["Ba", "2e", 0.169, 0.25, 0.4113], ["Ba", "2e", 0.2065, 0.25, 0.9284], ["Ni", "2e", 0.6737, 0.25, 0.2665], ["Ni", "2e", 0.685, 0.25, 0.826], ["Cl", "2e", 0.6213, 0.25, 0.5321], ["F", "2e", 0.7464, 0.25, 0.0644], ["F", "4f", 0.127, 0.5094, 0.1579], ["F", "4f", 0.1398, 0.5037, 0.6558], ["F", "4f", 0.4938, 0.4978, 0.1738]], "relaxed_in": "r²SCAN+U (U = 2.4 eV on Ni)", "starting_structure": "a measured one from the Crystallography Open Database"}, "values": {"filled_shells": {"Ba 5p": {"electrons_per_atom": 6.0, "centre_eV": -9.65, "lower_mark_eV": -9.8, "upper_mark_eV": -8.6}, "Ni 3d": {"electrons_per_atom": 8.2, "centre_eV": -1.73, "lower_mark_eV": -4.5, "upper_mark_eV": -0.3}, "Cl 3p": {"electrons_per_atom": 5.7, "centre_eV": -1.37, "lower_mark_eV": -3.4, "upper_mark_eV": -0.2}, "F 2p": {"electrons_per_atom": 5.8, "centre_eV": -2.58, "lower_mark_eV": -4.4, "upper_mark_eV": -1.0}}, "shares_within_0.3_eV_of_the_valence_band_top_percent": {"Ni 3d": 56, "F 2p": 24, "Cl 3p": 17, "Ba 5d": 1, "the rest": 1}, "shares_within_0.3_eV_of_the_conduction_band_bottom_percent": {"Ni 3d": 85, "F 2p": 6, "Cl 3p": 3, "Ba 5d": 1, "the rest": 5}, "shares_of_the_highest_filled_state_percent": {"Cl 3p": 51, "Ni 3d": 36, "F 2p": 10, "Ba 5d": 1, "the rest": 1}, "shares_of_the_lowest_empty_state_percent": {"Ni 3d": 86, "F 2p": 5, "Cl 3p": 2, "the rest": 7}}, "ground_state": {"method": "r²SCAN+U", "program": "our DFT code", "energy_above_hull_meV_per_atom": 0, "magnetic_order": "ferrimagnetic"}, "notes_on_the_results": {"notes": ["The highest energy at which Ba 5p holds most of the states is −9.42 eV, and the next band begins 4.15 eV above that.", "The remaining notes are on the crystal's structure and ground state.", "Its opposed Ni moments are equal, as in an antiferromagnet, and it counts as ferrimagnetic only because no symmetry relates their sites."]}, "run_times": {"this_property": ["Our DFT code, r²SCAN+U single point with density of states, 2 runs (24 atoms, 60 k-points, 560-point k-mesh for the density of states, spin-polarised): 2.2 to 2.4 min each on 16 vCPUs (AMD EPYC).", "Of these, the runs added for the analysis of the shells (methods run: r²SCAN+U) used 35 vCPU-minutes.", "Of these, the runs added for the analysis of the band edges (methods run: r²SCAN+U) used 38 vCPU-minutes.", "A calculation may also rest on runs that weren't added for it."]}}